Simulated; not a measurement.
{"property": "binding of a point defect to a dislocation", "host": "SiC", "host_structure": "4H", "dislocation": "basal 30° Shockley partial", "burgers_vector": "1/3⟨1-100⟩, 1.78 Å long", "line": "⟨11-20⟩", "glide_plane": "(0001)", "core": "C core", "form": "glide set, with its core atoms paired along the line", "defect": "F in place of C", "series": ["Substitutes for C, and its vacancy, at the basal 30° Shockley partial (C core) in 4H-SiC, by defect", "F in place of C at the dislocations of 4H-SiC, by dislocation"], "definition": "The defect's energy in the perfect crystal less that at its best place found at the core, each over the same cell without it, so that a positive value means attraction. The defect is defined by the atoms added and removed, and may take any shape. The main value has the Fermi level at the middle of each method's own gap, and on each side the charge that HSE06 makes stable there, among those found. The cores' own bands keep their filling.", "cell": "A periodic cell of 896 atoms, 12.3 Å long along the line, has two straight dislocations of opposite sign, joined by a ribbon of single Shockley stacking fault. Each lies 17 Å from the nearest other, and the cell was strained to cancel its mean stress, except along the line. The two cores are chemically unlike. One dislocation takes the defect.", "method": "Plane-wave PAW DFT in our DFT code, at 0 K, with no vibrations or spin–orbit coupling. Every run has a cutoff of 330 eV (the middle of its fade, and below the program's default for many elements) and Gaussian smearing of 0.01 eV. r²SCAN relaxed the structures, at its own lattice. The values in HSE06 and a dielectric-dependent r²SCAN hybrid (15.1% exact exchange, which is 1/ε∞ in r²SCAN) are single points on those. Each supercell's energy follows our DFT code's search for lower electronic states, magnetic ones included. The reference is a perfect supercell of 896 atoms with the same length along the line. Forces are under 0.02 eV/Å, at the k-point (¼, ¼, ¼). Charged cells have Kumagai and Oba's correction, with r²SCAN's static permittivity (a mean of 10.0), and the two cells are aligned by the potential at the atoms farthest from the cores. A charge counts only where our own test finds its carriers bound to the defect, and not spread through the cell or along a core. A carrier that only a hybrid's own relaxation would trap is missed.", "search": "At the core the learned potential PET-MAD made 62 relaxations, from unlike sites and from random leaps. At each charge of the main search another learned potential relaxed 42 starts. DFT relaxed 23 structures: the lowest of those and some sites picked for their strain or bonding, and at other charges its own lowest and some with a bond opened. The perfect crystal was searched likewise, with 19 in DFT.", "known_errors": "This kind of calculation missed its small check against measurements. In Si, r²SCAN binds neutral O 44% and neutral B 90% more strongly than measured, and neutral Au 53% more weakly, though measurements average over sites. A weaker check of sites, mostly against images of nitride alloys, passed with 9 of 10: in eight cases in GaN, AlN and diamond (four from one experiment) r²SCAN puts the solute on the observed side of the core, as its size alone would, and in GaN it picks the dislocation that gathers more Al, but not the one that gathers more Mg. Binding energies in other hosts, and the charge levels, are unchecked. In 15 repeats, a cell with 1.8 times the atoms changed r²SCAN's binding by 0.025 eV (3%) on average, and by up to 0.08 eV (20%) for a charged dopant in GaAs. In 5, a longer line changed it by 0.016 eV (1%) on average. In 29 random cases, two searches from different seeds, one twice as wide and neither with exchanges of atoms, gave main values within 0.05 eV in 25. For a vacancy and an interstitial in SiC they differed by 0.6 and 0.7 eV (19 and 66%). In 6 cases the energy at some charge differed by over 0.1 eV, so the other charges and the levels are less sure. On 67 bindings in 14 semiconductors, r²SCAN in VASP differed by 0.024 eV (2%) on average, and at most by 0.18 eV (43%), for Cu in InP. That leaves out five in which VASP ended in another spin state, and those in which it gave no value. In 58 tests of r²SCAN, PBEsol and RPBE on small cells, these settings gave forces within 0.5% of those at 600 eV with the default cores.", "charge": {"at_the_core": 1, "in_the_perfect_crystal": 1}, "binding_energy_eV": {"r²SCAN": 3.53, "HSE06": 3.37, "dielectric-dependent r²SCAN hybrid": 3.61}, "agreement": "All find attraction. They span 0.24 eV, or 7% of their mean size.", "by_charge": {"+3": {"r²SCAN at the core": "not calculated", "r²SCAN in the perfect crystal": "2 Si at 1.86–2.31 Å, 0.0 μB"}, "+2": {"r²SCAN at the core": "2 Si at 1.85–1.93 Å, 1.0 μB", "r²SCAN in the perfect crystal": "2 Si at 1.84–1.91 Å, 1.0 μB", "binding_eV": {"r²SCAN": 3.47, "HSE06": 3.34}}, "+1": {"r²SCAN at the core": "3 Si at 1.82–2.21 Å, 0.0 μB", "r²SCAN in the perfect crystal": "2 Si at 1.79 Å, 0.0 μB", "binding_eV": {"r²SCAN": 3.53, "HSE06": 3.37}}, "0": {"r²SCAN at the core": "1 Si at 1.67 Å, 1.0 μB", "r²SCAN in the perfect crystal": "1 Si at 1.64 Å, 1.0 μB", "binding_eV": {"r²SCAN": 4.29}}, "−1": {"r²SCAN at the core": "1 Si at 1.67 Å, 0.0 μB", "r²SCAN in the perfect crystal": "1 Si at 1.62 Å, 0.0 μB", "binding_eV": {"r²SCAN": 5.62, "HSE06": 5.5}}, "−3": {"r²SCAN at the core": "leaves electrons in a band", "r²SCAN in the perfect crystal": "not calculated"}}, "charge_levels": {"about": "Transitions between the charges that count, in eV above the perfect crystal's valence edge, so with no shallow, hydrogen-like ones. HSE06 has only the charges that r²SCAN makes stable, or nearly so, in or near its gap, at the core or in the crystal. The core's are given only within the window in which the clean core stays neutral, as judged by the clean array's bands and by opening a bond to trap two carriers. Here it's narrowed by a deeper trap, which separate runs found by relaxing a guest's charged form without the guest.", "r²SCAN": {"crystal's_gap": 2.61, "in_the_perfect_crystal": {"+3/+1": 0.74, "+1/0": 2.42, "0/−1": 2.6}, "window": [0.44, 1.7], "at_the_core": {"+2/+1": 0.63, "+1/−1": 1.46}, "binding_eV_with_the_Fermi_level_at_the_window's_ends": [3.13, 4.0]}, "HSE06": {"crystal's_gap": 3.14, "in_the_perfect_crystal": {"+3/+1": 1.12, "+1/0": 2.88, "0/−1": 3.02}, "window": [0.46, 2.39], "at_the_core": {"+2/+1": 0.98, "+1/−1": 1.88}, "binding_eV_with_the_Fermi_level_at_the_window's_ends": [2.58, 4.38]}}, "by_place": {"about": "r²SCAN's binding at each unlike place that it relaxed, with the charge +1 there and in the perfect crystal. The crystal has hexagonal and cubic sites, and the reference is the lower, so a place of the other sort includes their difference.", "columns": ["x from the core's middle (Å)", "y", "the clean site's volume (% over the crystal's)", "nearest atoms", "binding (eV)"], "rows": [[0.1, -0.5, -3.6, "3 Si at 1.82–2.21 Å", 3.53], [-0.1, -0.4, -4.3, "3 Si at 1.85–2.22 Å", 3.51], [2.8, -0.6, -5.3, "2 Si at 1.80–1.93 Å", 2.16], [0.9, 2.5, 6.9, "2 Si at 1.74–1.87 Å", 2.01], [-8.8, 9.3, -0.5, "2 Si at 1.79 Å", 0.1, "between the dislocations"]]}, "structures_in_r²SCAN": {"about": "Of the main states. Atoms are given in Å from the guest, with z along the line, and at the core y normal to (0001). The crystal's nearest neighbours are 1.89 Å apart. A Löwdin charge depends on its basis, and suits only a comparison of the two places.", "clean_core": {"period_ang": 6.16, "in_6.16_ang_of_line": {"rings_of_3_4_5_or_7_atoms": {"5": 3}, "atoms_without_their_four_usual_neighbours": {"C bonded to 1 C and 3 Si": 2}}, "shortest_and_longest_bonds_ang": {"Si–C": [1.81, 1.98], "C–C": [1.74, 1.74]}, "least_and_greatest_bond_angle_deg": [89, 128]}, "at_the_core": {"ang_from_the_core's_middle": 0.5, "side": "the extra half-plane's (compressed)", "clean_site's_Voronoi_volume_percent_over_the_crystal's": -3.6, "clean_site's_neighbours": {"C": 1, "Si": 3}, "electron's_potential_energy_at_the_clean_site_over_the_far_atoms'_eV": -0.55, "nearest_atoms": "3 Si at 1.82–2.21 Å", "ang_off_its_site": 0.86, "host_atoms_that_moved_over_0.3_bonds": 1, "Lowdin_charge_e": -0.41, "moment_added_to_the_cell_muB": 0.0, "charge_correction_eV": 0.07, "atoms": ["F 0.00 0.00 0.00", "Si 1.61 0.84 -0.18", "Si -0.11 -2.03 0.18", "Si -1.96 0.88 0.54", "C 2.36 0.18 1.39", "C -2.55 0.17 -1.09", "C 0.74 -2.34 -1.42", "C 2.36 0.17 -1.70", "C 1.24 2.65 -0.44", "C -1.88 -2.35 0.32", "C 0.76 -2.39 1.71", "C -1.52 2.64 0.77", "C -0.16 0.06 3.18", "Si -1.70 0.79 -2.72", "Si 1.41 0.80 2.94", "Si -0.58 3.26 -0.72", "C -2.71 0.18 2.02"]}, "in_the_perfect_crystal": {"nearest_atoms": "2 Si at 1.79 Å", "ang_off_its_site": 0.87, "host_atoms_that_moved_over_0.3_bonds": 0, "Lowdin_charge_e": -0.42, "moment_added_to_the_cell_muB": 0.0, "charge_correction_eV": 0.08, "atoms": ["F 0.00 0.00 0.00", "Si 0.31 -1.68 0.52", "Si -0.67 1.17 -1.17", "Si -0.40 1.26 2.19", "Si 2.12 1.26 0.76", "C -1.47 -2.06 0.57", "C 1.24 -2.06 -1.00", "C 0.34 0.51 -2.54", "C -2.37 0.51 -0.99", "Si -2.35 -1.39 -0.98", "Si 0.34 -1.39 -2.52", "C -2.21 0.54 2.08", "C 2.92 0.54 -0.87", "C 1.22 -1.96 2.10", "C -0.53 3.01 -0.93"]}}, "run_times": ["r²SCAN relaxation of the host alone in the dipole's cell, with a search for lower electronic states, in our DFT code (896 atoms): 552 s on 32 vCPUs (AMD EPYC).", "a search of a defect's sites and shapes, with the learned potential PET-MAD, 2 runs (896 atoms): 306 to 447 s each on 16 vCPUs (Intel Xeon).", "r²SCAN relaxation of the defect in the dipole's cell, with a search for lower electronic states, in our DFT code, 12 runs (896 atoms): 629 to 3,030 s each on 32 vCPUs (AMD EPYC, Intel Xeon).", "relaxations with a learned potential, and not DFT, 11 runs (896 atoms): 9 to 21 s each on one shared H100.", "r²SCAN relaxation of the defect in the dipole's cell, with a search for lower electronic states, in our DFT code, 11 runs (896 atoms): 36 to 312 s each on one H100.", "r²SCAN relaxation of the host after the guest has left, in the dipole's cell, with a search for lower electronic states, in our DFT code, 6 runs (896 atoms): 35 to 48 s each on one H100.", "HSE06 single point of the defect in the dipole's cell, with a search for lower electronic states, in our DFT code, 3 runs (896 atoms): 61 to 63 s each on one H100.", "HSE06 single point of the host alone in the dipole's cell, with a search for lower electronic states, in our DFT code (896 atoms): 57 s on one H200.", "r²SCAN relaxation of carriers that the clean core traps, in the dipole's cell, with a search for lower electronic states, in our DFT code, 2 runs (896 atoms): 652 to 792 s each on 32 vCPUs (AMD EPYC).", "HSE06 single point of carriers that the clean core traps, in the dipole's cell, with a search for lower electronic states, in our DFT code (896 atoms): 57 s on one H200.", "dielectric-dependent r²SCAN hybrid single point of the defect in the dipole's cell, with a search for lower electronic states, in our DFT code (896 atoms): 87 s on one H100.", "dielectric-dependent r²SCAN hybrid single point of the host alone in the dipole's cell, with a search for lower electronic states, in our DFT code (896 atoms): 78 s on one H200.", "r²SCAN relaxation of the host alone in the perfect supercell, with a search for lower electronic states, in our DFT code (896 atoms): 455 s on 32 vCPUs (AMD EPYC).", "r²SCAN relaxation of the defect in the perfect supercell, with a search for lower electronic states, in our DFT code, 12 runs (896 atoms): 639 to 5,727 s each on 32 vCPUs (AMD EPYC, Intel Xeon).", "r²SCAN relaxation of the defect in the perfect supercell, with a search for lower electronic states, in our DFT code, 7 runs (896 atoms): 36 to 70 s each on one H100.", "HSE06 single point of the defect in the perfect supercell, with a search for lower electronic states, in our DFT code, 5 runs (896 atoms): 59 to 63 s each on one H100.", "HSE06 single point of the host alone in the perfect supercell, with a search for lower electronic states, in our DFT code (896 atoms): 61 s on one H200.", "dielectric-dependent r²SCAN hybrid single point of the defect in the perfect supercell, with a search for lower electronic states, in our DFT code (896 atoms): 89 s on one H100.", "dielectric-dependent r²SCAN hybrid single point of the host alone in the perfect supercell, with a search for lower electronic states, in our DFT code (896 atoms): 88 s on one H100."]}